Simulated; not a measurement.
{"formula": "SrCaI4", "space_group": "P2/m", "property": "spin–orbit splittings at the band edges", "method": {"name": "r²SCAN with spin–orbit coupling", "program": "dft", "known_error": "In our tests on 11 semiconductors with no atom heavier than tellurium, r²SCAN's split-off energies were typically 5% under the measured ones (in Carrier and Wei, arXiv:cond-mat/0403409), while its gaps are usually too narrow, and its spin splittings have had only one test against measurement (Sakano et al., arXiv:1205.3005)."}, "notes": ["The bands, and so the gap, were made self-consistent with spin–orbit coupling, with no atom moved.", "The crystal has an inversion, which with time reversal keeps every level twofold, so no band's spins are split.", "Coordinates of k are in the reciprocal axes of the conventional cell.", "The remaining notes are on the crystal's structure and ground state.", "The gap of a halide in r²SCAN+rVV10 is typically 25 to 35% too narrow, by our tests.", "With spin–orbit coupling a gap in r²SCAN+rVV10 is usually too narrow, so it needn't be nearer the real one than the gap without."], "structure": {"cell": {"a": 7.471, "b": 4.605, "c": 8.012, "beta": 110.67}, "sites": [["Sr", "1a", 0, 0, 0], ["Ca", "1f", 0, 0.5, 0.5], ["I", "2m", 0.2528, 0, 0.7387], ["I", "2n", 0.2574, 0.5, 0.2645]], "relaxed_in": "r²SCAN+rVV10", "starting_structure": "a calculated one from the Alexandria database"}, "values": {"r²SCAN_gap_without_the_coupling_eV": 3.93, "r²SCAN_gap_with_the_coupling_eV": 3.67, "valence_top_at": "Γ", "conduction_bottom_at": "zone-boundary point k = (0.5, 0.5, −0.5)", "valence_spin_splitting_meV": 0, "valence_spin_splitting_coefficient_α_eV_Å": 0, "conduction_spin_splitting_meV": 0, "conduction_spin_splitting_coefficient_α_eV_Å": 0}, "ground_state": {"method": "r²SCAN+rVV10", "program": "dft", "energy_above_hull_meV_per_atom": 12, "magnetic_order": "none"}, "notes_on_the_results": {"notes": ["Without the coupling, the valence edge at Γ has three levels within 297 meV. With it, the second pair of levels there lies 215 meV lower than the first, and the third 701 meV lower. The closest fit to one threefold level has a split-off energy of 552 meV. That doesn't count as a value, since without the coupling another level lies 443 meV lower, and the coupling here may be strong enough to mingle the two.", "Without the coupling, the conduction edge isn't a threefold level that lies clear of the other bands, so it gets no split-off energy."]}, "run_times": {"this_property": ["r²SCAN single point, 2 runs (6 atoms): 7 s (36 k-points) and 24 s (150 k-points) on 4 vCPUs (Intel Xeon).", "r²SCAN single point with band energies, 2 runs (6 atoms, 36 k-points): 16 s (bands at 21 k-points) and 21 s (bands at 96 k-points) on 4 vCPUs (Intel Xeon).", "r²SCAN+SOC single point with band energies (6 atoms, 36 k-points, with a search for the band edges over many further k-points): 10 s on 16 vCPUs (Intel Xeon).", "Together these used 7.2 vCPU-minutes."]}}